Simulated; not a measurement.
{"formula": "Ca6Ag16N", "space_group": "Im-3m", "property": "optical response and colour of a metal", "method": {"name": "r²SCAN", "program": "dft", "known_error": "In our tests on 21 metals, its reflectance near 633 nm missed the measured one by 4 percentage points in the median, but by 19 to 28 in copper, TiN and AuAl₂, and in an earlier test by 38 in VN."}, "notes": ["The spectrum is that of independent particles, without local fields or spin–orbit coupling. The free electrons' damping isn't calculated, but taken as 0.1 eV. The transitions between bands are smeared by 0.1 eV, and their lifetimes, which would smooth peaks and dips, are left out.", "A reflectance is a flat surface's at normal incidence, and the colour is that of its mirror reflection in daylight. They and ε are means over polarisations. The film is free-standing and has that mean ε, and the sunlight is AM1.5G. The sphere is far smaller than the wavelength, and a value for a range is a mean over photon energy.", "r²SCAN puts the filled d bands of Ag too high, so any transitions from them begin too low, in a true metal by some tenths of an eV.", "The lowest plasmon is taken as the first energy at which ε₁ rises through zero with an ε₂ under 2, or under 5 if that zero is sharp. The strongest peak of energy loss can lie far higher. Over 8 eV ε₁ often grazes zero, so the plasmon can be many eV wide, and another zero could have counted. Its energy hasn't been tested against measurement."], "structure": {"cell": {"a": 9.782}, "sites": [["Ca", "12e", 0.2553, 0, 0], ["Ag", "8c", 0.25, 0.25, 0.25], ["Ag", "24h", 0, 0.3467, 0.3467], ["N", "2a", 0, 0, 0]], "relaxed_in": "r²SCAN", "starting_structure": "a measured one from the Crystallography Open Database"}, "values": {"unscreened_plasma_energy_of_free_electrons_eV": 3.29, "lowest_plasmon_eV": 8.26, "interband_onset_eV": null, "reflectance_percent": {"450 nm": 62, "550 nm": 72, "633 nm": 76, "650 nm": 76}, "permittivity_at_633_nm": {"ε1": -14, "ε2": 9.1}, "interband_ε2": {"0.5 eV": 101, "0.75 eV": 47, "1 eV": 35, "1.25 eV": 27, "1.5 eV": 21, "2 eV": 8.4, "3 eV": 3.5, "5 eV": 4.2}, "plasmonic_quality_−ε1/ε2_at_633_nm": 1.5, "colour_CIELAB": {"L*": 88, "a*": -1, "b*": 8, "C*": 8}, "sunlight_absorbed_by_an_opaque_piece_percent": 27, "daylight_through_a_10_nm_film_percent": 43, "absorption_of_a_small_sphere_in_water_um2_per_um3": {"400 to 700 nm": 40, "700 to 1350 nm": 3.9}, "mean_interband_ε2_from_800_to_2500_nm": 40}, "ground_state": {"method": "r²SCAN", "program": "dft", "energy_above_hull_meV_per_atom": 0, "magnetic_order": "none"}, "notes_on_the_results": {"notes": ["The mean ε₁ first rises through zero at 3.92 eV, but with an ε₂ of 3.0 that is too damped to count as a plasmon. With such a loss a zero counts only if its width is under a fifth of its energy, and this one's width is 1.34 eV. The lowest zero that is sharp, or has little loss, is the plasmon at 8.26 eV.", "Up to 8 eV, the mean ε₂ of the transitions between bands has a local peak of 4.4 at 4.8 eV. It is already over 1 at 0.3 eV, the lowest energy that is looked at, so no onset is given. A clear window, in which it stays under 1 just above the plasmon, is looked for only where the plasmon lies under 5 eV.", "Between 0.5 and 5 eV, a small sphere of it in water absorbs with its most prominent peak at 3.17 eV, where its cross-section for each volume is 106 μm² per μm³ and ε is −3.0 + 3.1i. The sphere's plasmon needs ε₁ near −3.5 and a small ε₂."]}, "run_times": {"this_property": ["r²SCAN single point with independent-particle optics (23 atoms, 5×5×5 k-mesh, 164 empty bands): 12 min on 16 vCPUs (AMD EPYC)."]}}